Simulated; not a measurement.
{"what": "The passage of one Au atom through monolayer 1H-WSe₂ with two Se vacancies, one in each face and as close as they can be.", "series": ["Metals through monolayer 1H-WSe₂ with two Se vacancies, one in each face and as close as they can be (the metal changes)", "Au through openings in monolayer 1H-WSe₂ (the opening changes)", "Au through sheets with two chalcogen vacancies, one in each face and as close as they can be (the sheet changes)"], "method": "Plane-wave PAW DFT in our DFT code, with a smooth cutoff about 450 eV, Gaussian smearing of 0.01 eV, a dipole correction and a search for lower electronic states at each minimum and top. Structures, and every value that names no other method, are from r²SCAN+rVV10 on Γ alone, at its own lattice constant. The values of HSE06+rVV10, rev-vdW-DF2, RPBE are single points at those structures, and not their own minima or saddles. HSE06's rVV10 has our DFT code's own fitted damping. RPBE has no dispersion. Each value under energies includes the change that r²SCAN+rVV10 gave on a Γ-centred 3×3 k-mesh. The periodic cell is neutral, with one guest, and the sheet free-standing, with no substrate, metal film or field. Energies are static, with no zero-point or thermal terms, and with collinear spin and no spin–orbit coupling.", "search": "The learned potential PET-MAD-S 1.6 proposed the structures: it dropped the atom on up to ten spots of each face (or of one, where they're alike) and put it at 16 random places in the sheet, all within 2.5 Å of the defect's middle, and relaxed 11 ways through, of which 2 had their minima relaxed in DFT. The minima and tops given here were then relaxed in r²SCAN+rVV10, with every atom free and the cell fixed, the tops by a climbing elastic band. The atom was also dropped into the widest channel in r²SCAN+rVV10 itself. The path is the lowest over all those hops, which may be joined through copies by symmetry. Hops that looked far lower than the highest weren't climbed. No path was tried on which the atom stays behind in place of one of the sheet's, so a lower route may exist.", "lab_check": "The barriers are unchecked, as we found no measured one for a metal's passage through a known opening. Against related measurements, mostly on supported sheets or bulk crystals, r²SCAN+rVV10 missed two of our marks. Taking a top under the free atom's energy plus 0.3 eV as passable, it gave 4 of 5 reported outcomes (3 of them inferred with DFT's help), but not the only one that was blocked, Au at bilayer silica. For K on graphene it gave a binding 46% (0.46 eV) stronger, and a height just over 7% lower, than those on graphite, against marks of 25% and 7%. It met our marks on 6 bond lengths in graphene's holes (1.2% off on average; 4 are EXAFS fits of N-doped carbon powders) and on adatoms' sites and magnetism (5 of 6 right, but not Co's site).", "known_errors": "The search can miss a lower path or minimum. A second one, with other random starts and twice the effort, moved 5 of 58 random cases' barriers by over 0.1 eV: one down by 0.4 eV (53%), and four up by 8 to 14%. Another learned potential led DFT to a barrier over 0.1 eV lower in 2 of 27 (by 4 to 5%), and to such a deeper minimum in 1 of 28 (by 7% of its binding). Cells about twice as large moved 10 barriers by 0.05 eV on average (1.5% of their mean, but 45% of the smallest), and their binding energies by up to 7%, though the cases that depend most on the k-mesh weren't among them. In 4 cases VASP, on the same structures, differed by up to 0.02 eV in the barrier (at most 8%) and up to 0.13 eV in the binding energy (29% of that one).", "definitions": "A minimum counts if the guest has pulled none of the sheet's atoms from its place and lies within 3.3 Å of the defect's axis, or else only where no other was found. A landing is the lowest such one that an atom dropped from that side relaxed into, which can lie within the sheet, or at which the proposed paths stopped at over 2.2 Å from the middle on that side, if the way from there has the same top. A barrier is the path's top over that landing, so it leaves out the energy to get away again afterwards. The binding energy is the free atom's and the empty sheet's, less that of the deepest minimum that counts, which needn't lie on the path. A height is over the sheet's middle plane, as that lies about the atom. The solid metal is fcc Au.", "empty_sheet": {"cell": "W27Se52", "unstrained_lattice_constant_A": 3.299, "faces_are_alike": true, "widest_straight_channel_radius_to_the_nuclei_A": 1.79, "cell_moment_muB": {"r²SCAN+rVV10": 0.0, "HSE06+rVV10": 0.0, "rev-vdW-DF2": 0.0, "RPBE": 0.0}, "highest_filled_and_lowest_empty_level_from_the_upper_vacuum_eV": {"r²SCAN+rVV10": [-5.39, -4.09], "HSE06+rVV10": [-5.62, -3.93]}, "about": "This is the lowest form that was found from starts near the plain cut. One whose atoms have hopped to other sites could be lower.", "largest_move_as_the_opening_relaxed_A": 0.29}, "free_atom_moment_muB": {"r²SCAN+rVV10": 1.0, "HSE06+rVV10": 1.0, "rev-vdW-DF2": 1.0, "RPBE": 1.0}, "energies": {"barrier_from_above_eV": {"r²SCAN+rVV10": 2.31, "HSE06+rVV10": 2.37, "rev-vdW-DF2": 2.34, "RPBE": 2.55}, "binding_energy_eV": {"r²SCAN+rVV10": 2.87, "HSE06+rVV10": 2.84, "rev-vdW-DF2": 2.5, "RPBE": 1.55}, "top_over_the_free_atom_eV": {"r²SCAN+rVV10": -0.56, "HSE06+rVV10": -0.47, "rev-vdW-DF2": -0.16, "RPBE": 1.0}, "deepest_minimum_over_the_solid_metal_eV": {"r²SCAN+rVV10": 0.94}, "top_over_the_solid_metal_eV": {"r²SCAN+rVV10": 3.26}, "deepest_minimum_over_an_adatom_on_the_perfect_sheet_eV": {"r²SCAN+rVV10": -1.92, "HSE06+rVV10": -2.03, "rev-vdW-DF2": -1.64, "RPBE": -1.3}, "top_over_an_adatom_on_the_perfect_sheet_eV": {"r²SCAN+rVV10": 0.39, "HSE06+rVV10": 0.34, "rev-vdW-DF2": 0.7, "RPBE": 1.25}}, "agreement": {"barrier_from_above": "The 4 functionals span 0.24 eV (10% of r²SCAN+rVV10's value), and agree on the sign.", "binding_energy": "The 4 functionals span 1.32 eV (46% of r²SCAN+rVV10's value), and agree on the sign.", "top_over_the_free_atom": "The 4 functionals span 1.56 eV (279% of r²SCAN+rVV10's value), and differ in sign."}, "rates": {"about": "log₁₀ of the passages a second of an atom at the upper landing, by Arrhenius's law with an assumed, and not calculated, attempt frequency of 10¹³ per second. It leaves out getting away on the far side, and the atom's leaving by easier ways.", "at_100_C": {"r²SCAN+rVV10": -18.2, "HSE06+rVV10": -19.0, "rev-vdW-DF2": -18.6, "RPBE": -21.4, "spread_in_decades": 3.2}, "at_400_C": {"r²SCAN+rVV10": -4.3, "HSE06+rVV10": -4.7, "rev-vdW-DF2": -4.5, "RPBE": -6.1, "spread_in_decades": 1.8}}, "landing_from_above": {"height_A": 2.14, "nearest_neighbours_A": {"W": [2.7, 2.74, 2.74]}, "guest_hirshfeld_moment_muB": 0.04, "guest_bader_charge_e": -0.25, "largest_move_of_a_sheet_atom_A": 0.16, "cell_moment_muB": {"r²SCAN+rVV10": 1.0, "HSE06+rVV10": 1.0, "rev-vdW-DF2": 1.0, "RPBE": 1.0}, "highest_filled_and_lowest_empty_level_from_the_upper_vacuum_eV": {"r²SCAN+rVV10": [-4.44, -4.0], "HSE06+rVV10": [-4.72, -3.84]}}, "top_of_the_path": {"height_A": 1.25, "nearest_neighbours_A": {"W": [2.57, 2.6, 2.6]}, "guest_hirshfeld_moment_muB": 0.03, "guest_bader_charge_e": -0.54, "sheet_bonds_opened": ["W–W from 2.80 to 4.25 Å", "W–W from 2.80 to 4.25 Å"], "largest_move_of_a_sheet_atom_A": 1.19, "cell_moment_muB": {"r²SCAN+rVV10": 1.0, "HSE06+rVV10": 1.0, "rev-vdW-DF2": 1.0, "RPBE": 1.0}, "highest_filled_and_lowest_empty_level_from_the_upper_vacuum_eV": {"r²SCAN+rVV10": [-5.02, -4.55], "HSE06+rVV10": [-5.33, -4.43]}, "energy_of_bending_the_sheet_alone_eV": 4.04}, "path": {"about": "From above to below, in r²SCAN+rVV10, without the finer mesh. Energies count from the landing from above, and the images' include the smearing's entropy.", "steps": [{"minimum_eV": 0.0, "height_A": 2.14, "nearest_neighbours_A": {"W": [2.7, 2.74, 2.74]}}, {"hop": "climbed", "top_eV": 2.23, "images_height_A": [2.14, 2.16, 1.66, 1.25, 0.97], "images_eV": [0.0, 0.0, 1.38, 2.23, 1.78], "images_cell_moment_muB": [1.0, 1.0, 1.0, 1.0, 1.0]}, {"minimum_eV": 1.78, "height_A": 0.97, "nearest_neighbours_A": {"W": [2.6, 2.6, 2.64]}}, {"hop": "climbed", "top_eV": 2.11, "images_height_A": [0.97, 0.68, 0.0, -0.71, -0.97], "images_eV": [1.78, 1.96, 2.11, 1.95, 1.78], "images_cell_moment_muB": [1.0, 1.0, 1.0, 1.0, 1.0]}, {"minimum_eV": 1.78, "height_A": -0.97, "nearest_neighbours_A": {"W": [2.6, 2.6, 2.64]}}, {"hop": "a copy of another by symmetry", "top_eV": 2.23, "images_height_A": [-0.97, -1.25, -1.66, -2.16, -2.14], "images_eV": [1.78, 2.23, 1.38, 0.0, 0.0], "images_cell_moment_muB": [1.0, 1.0, 1.0, 1.0, 1.0]}, {"minimum_eV": 0.0, "height_A": -2.14, "nearest_neighbours_A": {"W": [2.7, 2.74, 2.74]}}], "crosses_this_far_from_the_axis_A": 0.7, "higher_paths_tops_eV": [2.6]}, "structures": {"about": "Cartesian positions in Å, from r²SCAN+rVV10, of the guest and of 24 of the sheet's atoms about its way.", "cell": [[14.846, 8.572, 0.0], [-14.846, 8.572, 0.0], [0.0, 0.0, 17.0]], "empty": ["W 3.25 -1.87 0.00", "W 1.40 0.81 0.00", "Se 3.16 0.02 1.65", "Se 3.16 0.02 -1.65", "W 4.89 0.95 0.00", "W -1.40 0.81 0.00", "W -3.27 3.76 0.00", "Se -1.59 2.73 1.65", "Se -1.59 2.73 -1.65", "W 0.00 3.75 0.00", "Se 1.59 2.73 1.65", "Se 1.59 2.73 -1.65", "W 3.27 3.76 0.00", "W -1.62 -4.71 0.00", "W -3.25 -1.87 0.00", "Se -1.56 -2.74 1.65", "Se -1.56 -2.74 -1.65", "W 1.62 -4.71 0.00", "W 0.00 -1.62 0.00", "Se 1.56 -2.74 1.65", "Se 1.56 -2.74 -1.65", "W -4.89 0.95 0.00", "Se -3.16 0.02 1.65", "Se -3.16 0.02 -1.65"], "landing_from_above": ["Au 0.00 0.03 2.18", "W 3.28 -1.87 0.03", "W 1.56 0.80 0.06", "Se 3.28 0.01 1.70", "Se 3.21 0.01 -1.65", "W 4.93 0.95 0.00", "W -1.56 0.79 0.06", "W -3.29 3.77 0.00", "Se -1.64 2.78 1.67", "Se -1.60 2.71 -1.62", "W 0.00 3.75 0.02", "Se 1.64 2.78 1.67", "Se 1.61 2.72 -1.62", "W 3.29 3.77 0.00", "W -1.63 -4.72 0.00", "W -3.28 -1.87 0.03", "Se -1.61 -2.79 1.67", "Se -1.58 -2.72 -1.63", "W 1.63 -4.71 0.00", "W 0.00 -1.64 0.05", "Se 1.61 -2.79 1.67", "Se 1.58 -2.72 -1.63", "W -4.93 0.95 0.00", "Se -3.28 0.01 1.70", "Se -3.21 0.01 -1.65"], "top_of_the_path": ["Au 0.55 0.32 1.26", "W 3.32 -1.88 0.00", "W 2.43 1.40 -0.12", "Se 3.44 -0.07 1.75", "Se 3.40 -0.11 -1.80", "W 5.07 0.79 0.00", "W -1.74 0.59 0.07", "W -3.26 3.73 0.00", "Se -1.60 2.69 1.64", "Se -1.56 2.61 -1.57", "W 0.03 3.82 0.00", "Se 1.66 3.01 1.75", "Se 1.60 3.00 -1.80", "W 3.22 4.00 0.00", "W -1.69 -4.74 0.01", "W -3.38 -1.95 0.03", "Se -1.76 -2.88 1.75", "Se -1.74 -2.82 -1.70", "W 1.60 -4.69 0.00", "W -0.36 -1.80 0.07", "Se 1.53 -2.73 1.64", "Se 1.48 -2.66 -1.57", "W -4.95 0.91 0.01", "Se -3.37 -0.08 1.75", "Se -3.31 -0.10 -1.70"]}, "run_times": ["relaxation with r²SCAN+rVV10 in our DFT code (3 atoms): 8 s on 8 vCPUs (AMD EPYC).", "starting structures, relaxed by the learned potential PET-MAD-S 1.6 (79 atoms): 44 s on 4 vCPUs (AMD EPYC).", "r²SCAN+rVV10 relaxations in our DFT code, with searches for lower electronic states, 18 runs (79 to 80 atoms): 139 to 654 s each on 16 vCPUs (AMD EPYC).", "a search for resting places and paths, by the learned potential PET-MAD-S 1.6 (80 atoms): 944 s on 8 vCPUs (AMD EPYC).", "r²SCAN+rVV10 climbing elastic band in our DFT code, with a search for lower electronic states at its top, 3 runs (80 atoms): 965 to 1,934 s each on 16 vCPUs (AMD EPYC).", "single points in our DFT code, with searches for lower electronic states, by r²SCAN+rVV10, rev-vdW-DF2, RPBE, 4 runs (1 to 80 atoms): 32 to 1,054 s each on 16 vCPUs (AMD EPYC).", "HSE06+rVV10 single point in our DFT code, started from r²SCAN+rVV10's, with searches for lower electronic states, 3 runs (1 to 80 atoms): 14 to 45 s each on one H200.", "HSE06+rVV10 single point in our DFT code, started from r²SCAN+rVV10's, with searches for lower electronic states (80 atoms): 42 s on one H100.", "single points in our DFT code, with searches for lower electronic states, by r²SCAN+rVV10 (79 atoms): 287 s on 16 vCPUs (AMD EPYC).", "r²SCAN+rVV10 relaxation of the solid metal in our DFT code (1 atoms): 7 s on 8 vCPUs (AMD EPYC)."]}